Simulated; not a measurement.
{"formula": "Zr2ZnN", "space_group": "Cmcm", "property": "electron–phonon coupling and superconductivity", "method": {"name": "Harmonic phonons and their coupling to the electrons by linear response in r²SCAN, without spin–orbit coupling, and then the isotropic Eliashberg equations, with an assumed μ* of 0.13, the conventional value (arXiv:cond-mat/9604124), which we take at the phonons' root mean square energy", "program": "dft", "known_error": "In our tests on 39 superconductors it gave 0.3 to 5.5 times the measured transition temperature, and typically 1.3 times, on 20 its λ was typically 1.5 times the value inferred from experiment, and a few metals that hardly superconduct, or don't, got transitions of up to 12 K."}, "notes": ["The mesh of phonons stands for a supercell 12 Å wide. The electrons' smearing of 0.4 eV, with which the phonons were calculated, can hide a weak charge-density wave. For the sums over the Fermi surface, the phonons and their coupling were interpolated onto a much denser mesh.", "Our own script gets the gap at 0 K, which is Δ and not 2Δ, from the isotropic transition by Mitrović's fit, the coherence length from that gap, and the penetration depth from λ and the plasma energy, as means over directions for a crystal without defects."], "values": {"electron_phonon_coupling_lambda": 0.64, "lambda_by_the_element_that_moves": {"Zr": 0.3, "Zn": 0.25, "N": 0.09}, "three_lowest_branches_share_of_lambda_percent": 34, "most_strongly_coupled_share_of_the_zone_that_gives_half_of_lambda_percent": 29, "superconducting_temperature_K": 3.3, "superconducting_temperature_at_other_mu_star_K": {"0.10": 4.8, "0.16": 2.2}, "superconducting_temperature_anisotropic_K": 3.7, "superconducting_temperature_by_mcmillans_formula_K": 3.9, "superconducting_temperature_by_allen_and_dynes_formula_K": 4.1, "superconducting_gap_meV": 0.52, "gap_spread_percent": 46, "london_penetration_depth_nm": 80, "coherence_length_nm": 87, "sommerfeld_coefficient_with_phonon_enhancement_mJ_per_K2_per_mol_of_formula_units": 7.5, "states_of_both_spins_at_fermi_level_per_eV_per_atom": 0.49, "plasma_energy_eV": 3.2, "root_mean_square_fermi_speed_1e6_m_per_s": 0.35, "coupling_weighted_logarithmic_mean_phonon_energy_meV": 17, "coupling_weighted_root_mean_square_phonon_energy_meV": 27, "lambda_times_mean_square_phonon_energy_meV2": 470, "phonon_energy_below_which_half_of_lambda_lies_meV": 18, "highest_phonon_energy_meV": 72}, "structure": {"cell": {"a": 3.282, "b": 17.129, "c": 4.44}, "sites": [["Zr", "4c", 0, 0.106, 0.25], ["Zr", "4c", 0, 0.2902, 0.25], ["Zn", "4c", 0, 0.461, 0.25], ["N", "4c", 0, 0.6975, 0.25]], "relaxed_in": "r²SCAN", "starting_structure": "a calculated one, made by putting other elements into a structure from the Materials Project or the Crystallography Open Database and relaxing it with the learned potential PET-OMat"}, "ground_state": {"method": "r²SCAN", "program": "dft", "energy_above_hull_meV_per_atom": 27, "magnetic_order": "none"}, "notes_on_the_results": {"notes": ["The anisotropic transition temperature is from equations that let the gap vary over the Fermi surface, and follow the density of states away from the Fermi level. At a quarter of that temperature, the middle 90% of the states at the Fermi level have gaps of 0.43 to 0.68 meV, a spread of 46% of their mean.", "With an eighth of the points on the mesh for the Fermi surface, λ comes out within 1%, and the transition within 0.1 K. The full mesh's density of states is within 3% of the converged one. The phonons' own mesh wasn't refined. The phonons were calculated directly at none of the wavevectors that would double the primitive cell, so an instability there could be missed."]}, "run_times": {"this_property": ["r²SCAN single point, 2 runs (8 atoms): 10 s (80 k-points) and 29 s (825 k-points) on 4 vCPUs (Intel Xeon).", "r²SCAN relaxation (8 atoms, 336 k-points, 3 steps): 12 s on 16 vCPUs (Intel Xeon).", "r²SCAN DFPT electron–phonon coupling with its ground state, Boltzmann resistivity and Eliashberg equations (8 atoms, 405 k-points, 15-point q-mesh, 7,680-point fine k- and q-mesh): 20 min on 60 vCPUs (Intel Xeon).", "Together these used 21 vCPU-hours."]}}